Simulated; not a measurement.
{"formula": "Ni2GaGe", "space_group": "P2_1", "property": "optical response and colour of a metal", "method": {"name": "r²SCAN", "program": "dft", "known_error": "In our tests on 21 metals, its reflectance near 633 nm missed the measured one by 4 percentage points in the median, but by 19 to 28 in copper, TiN and AuAl₂, and in an earlier test by 38 in VN."}, "notes": ["The spectrum is that of independent particles, without local fields or spin–orbit coupling. The free electrons' damping isn't calculated, but taken as 0.1 eV. The transitions between bands are smeared by 0.1 eV, and their lifetimes, which would smooth peaks and dips, are left out.", "A reflectance is a flat surface's at normal incidence, and the colour is that of its mirror reflection in daylight. They and ε are means over polarisations. The film is free-standing and has that mean ε, and the sunlight is AM1.5G. The sphere is far smaller than the wavelength, and a value for a range is a mean over photon energy.", "The lowest plasmon is taken as the first energy at which ε₁ rises through zero with an ε₂ under 2, or under 5 if that zero is sharp. The strongest peak of energy loss can lie far higher. Over 8 eV ε₁ often grazes zero, so the plasmon can be many eV wide, and another zero could have counted. Its energy hasn't been tested against measurement."], "structure": {"cell": {"a": 4.613, "b": 4.629, "c": 4.64, "beta": 91.53}, "sites": [["Ni", "2a", 0.1044, 0, 0.1481], ["Ni", "2a", 0.3879, 0.7817, 0.6359], ["Ga", "2a", 0.41, 0.2956, 0.8489], ["Ge", "2a", 0.0969, 0.4828, 0.3372]], "relaxed_in": "r²SCAN", "starting_structure": "a calculated one, made by putting other elements into a structure from the Materials Project or the Crystallography Open Database and relaxing it with the learned potential PET-OMat"}, "values": {"unscreened_plasma_energy_of_free_electrons_eV": 3.99, "least_unscreened_plasma_energy_over_polarisations_eV": 3.79, "polarisation_of_plasmon_and_onset": "none, as they are those of the mean ε", "lowest_plasmon_eV": 18.01, "interband_onset_eV": null, "reflectance_percent": {"450 nm": 48, "550 nm": 54, "633 nm": 57, "650 nm": 58}, "permittivity_at_633_nm": {"ε1": -0.37, "ε2": 25}, "interband_ε2": {"0.5 eV": 46, "0.75 eV": 18, "1 eV": 18, "1.25 eV": 36, "1.5 eV": 38, "2 eV": 24, "3 eV": 13, "5 eV": 15}, "plasmonic_quality_−ε1/ε2_at_633_nm": 0.01, "colour_CIELAB": {"L*": 79, "a*": 1, "b*": 6, "C*": 6}, "sunlight_absorbed_by_an_opaque_piece_percent": 44, "daylight_through_a_10_nm_film_percent": 22, "width_of_hyperbolic_range_eV": 0.0, "absorption_of_a_small_sphere_in_water_um2_per_um3": {"400 to 700 nm": 15, "700 to 1350 nm": 3.5}, "mean_interband_ε2_from_800_to_2500_nm": 29}, "ground_state": {"method": "r²SCAN", "program": "dft", "energy_above_hull_meV_per_atom": 61, "magnetic_order": "none"}, "notes_on_the_results": {"notes": ["The free electrons' plasma energy is 3.99 eV (4.1 along b, 4.1 at 12° from c and 3.8 at 13° from a). The mean ε₁ first rises through zero at 0.82 eV, but with an ε₂ of 17 that is too damped to count as a plasmon. The lowest zero that is sharp, or has little loss, is the plasmon at 18.01 eV.", "Up to 8 eV, the mean ε₂ of the transitions between bands has local peaks of 46 at 0.5 eV, 39 at 1.4 eV and 17 at 5.2 eV. It is already over 1 at 0.3 eV, the lowest energy that is looked at, so no onset is given. A clear window, in which it stays under 1 just above the plasmon, is looked for only where the plasmon lies under 5 eV.", "At 633 nm, by axis, ε is −1.4 + 24i at 43° from a, −1.2 + 24i along b and 1.5 + 26i at 42° from c.", "The absorption of a small sphere of it in water has no strong, clear peak between 0.5 and 5 eV, but rises to 31 μm² per μm³ by 5 eV. The sphere's plasmon needs ε₁ near −3.5 and a small ε₂.", "From 2.22 eV to 2.84 eV, ε₁ is negative for one polarisation and positive for another, and that is the widest of several such stretches. But to count as hyperbolic it has to be larger in size than ε₂ in both, and no such range is 0.05 eV wide. Within that stretch it comes nearest at 2.65 eV, where ε is −1.1 + 14i at 30° from c and 1.1 + 16i at 32° from a."]}, "run_times": {"this_property": ["r²SCAN single point with independent-particle optics (8 atoms, 588 k-points, 294-point k-mesh for the optics, 117 bands, k·p interpolation between the k-points): 2.8 min on 4 vCPUs (AMD EPYC)."]}}